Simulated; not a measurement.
{"formula": "CsBiGeS4", "space_group": "P2_1/c", "property": "the band gap in LAK, TASK, mTASK or HLE17, semilocal stand-ins for a hybrid", "method": {"name": "a meta-GGA made for gaps, starting from the crystal as relaxed in r²SCAN+rVV10", "program": "VASP 6.6.1", "settings": {"functional": "TASK"}, "run_in": "TASK", "in_general": "Each meta-GGA is self-consistent on the ground state's structure and magnetic order, without spin–orbit coupling. Against measured gaps, our mean signed errors for s–p semiconductors and for insulators over 4.5 eV were: TASK +0.1 and −0.5 eV, mTASK +0.4 and +0.5, LAK −0.2 and −2.4, HLE17 −0.3 and −1.7, and r²SCAN −0.6 and −2.5. All were low for oxides with empty d shells, and TASK averaged −0.7 in oxides and fluorides. VASP gives the levels, and our own scripts find the band edges. Any check in GPAW calls Libxc through a wrapper of our own for LAK and HLE17, and makes some of its PAW files afresh.", "caveats": ["With Tl, Pb or Bi, TASK's gaps lay 0.9 eV over the measured ones on average in our 15 tests, partly for want of spin–orbit coupling."]}, "notes": ["With Tl, Pb or Bi, TASK's gaps lay 0.9 eV over the measured ones on average in our 15 tests, partly for want of spin–orbit coupling."], "values": {"band_gap_in_TASK_in_eV": 2.67, "excess_of_the_least_direct_gap_over_the_band_gap_in_TASK_in_eV": 0.11}, "structure": {"cell": {"a": 6.543, "b": 6.847, "c": 18.995, "beta": 111.41}, "sites": [["Cs", "4e", 0.2103, 0.2523, 0.4667], ["Bi", "4e", 0.3166, 0.7054, 0.2766], ["Ge", "4e", 0.1228, 0.2267, 0.6621], ["S", "4e", 0.1471, 0.1689, 0.7806], ["S", "4e", 0.2267, 0.7547, 0.4096], ["S", "4e", 0.3127, 0.5157, 0.1402], ["S", "4e", 0.3007, 0.008, 0.1496]], "relaxed_in": "r²SCAN+rVV10", "starting_structure": "a measured one from the Crystallography Open Database"}, "notes_on_the_results": {"notes": ["Band gap in TASK, by VASP, on the structure that r²SCAN+rVV10 gave: 2.67 eV, indirect, from a point near k = (0.21, 0.17, 0.25) to the zone-boundary point k = (0.5, 0, −1). The least direct gap is 2.79 eV, at the zone-boundary point k = (0.5, 0, −1). Here k is in the reciprocal axes of the conventional cell.", "Band gap in r²SCAN+rVV10 itself, by our DFT code in the ground state: 2.11 eV, indirect, from a point near k = (0.21, 0.17, 0.25) to the zone-boundary point k = (0.5, 0, −1)."]}, "run_times": {"this_calculation": ["VASP, TASK ground state and band-edge search (28 atoms, 12 k-points): 35 min on 16 vCPUs (Intel Xeon)."]}}